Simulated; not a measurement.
{"series": "Ions by the loss of OH from HfF₃₋ₙ(OH)ₙ, in the gas", "what_changes": "the number of F ligands that OH replaces, n", "about": "These values are gathered from the members' own records, and the series may have further members that aren't given here. A pair of members is compared in the methods that have both. The methods disagree on it if two put it in opposite orders, each by more than any stated margin, and it's otherwise too close to tell if one is within that margin. Signs are counted likewise. A percentage is null where the mean size is within the margin. Agreement between methods doesn't show that they're right.", "quantities": [{"quantity": "the threshold at 0 K of dissociative attachment, with the electron on what is lost, in eV", "methods_and_checks": ["A threshold is the least energy that an electron has to bring for the parts at rest, with no barrier or resonance calculated, and a negative one means that the step gives out energy. Single points in PySCF, in a triple-zeta basis with diffuse functions (quadruple zeta for CCSD(T)), on ωB97X-D3(BJ) structures, with a shared spin–orbit shift and, unless the value is vertical, zero-point energy. A member may never have been made. Each ion has the lowest form that any start reached. Other isomers weren't searched for, and may lie lower. Thresholds of attachment aren't checked against measurements."], "members": [{"member": "e⁻ + HfF2(OH) → HfF2 + OH⁻", "ωB97M-V": 3.72, "PBE0-D3(BJ)": 4.02, "r²SCAN-D4": 4.09, "B2GP-PLYP-D3(BJ)": 3.83, "CCSD(T)": 3.63}, {"member": "e⁻ + HfF(OH)2 → HfF(OH) + OH⁻", "ωB97M-V": 3.65, "PBE0-D3(BJ)": 3.9, "r²SCAN-D4": 4.05, "B2GP-PLYP-D3(BJ)": 3.75, "CCSD(T)": 3.58}, {"member": "e⁻ + Hf(OH)3 → Hf(OH)2 + OH⁻", "ωB97M-V": 3.63, "PBE0-D3(BJ)": 3.9, "r²SCAN-D4": 4.25, "B2GP-PLYP-D3(BJ)": 3.72, "CCSD(T)": 3.56}], "agreement": {"margin": 0.05, "all methods": {"on_each_member's_sign": {"agree": 3, "disagree": 0}, "on_each_pair's_order": {"agree": 0, "disagree": 1, "too_close_to_tell": 2}}, "PBE0-D3(BJ) against ωB97M-V": {"on_each_member's_sign": {"agree": 3, "disagree": 0}, "on_each_pair's_order": {"agree": 2, "disagree": 0, "too_close_to_tell": 1}, "mean_difference": 0.273, "mean_absolute_difference_as_percent_of_the_mean_size": 7.5, "mean_absolute_difference_in_changes_between_members_as_percent_of_their_mean_size": 55.6}, "r²SCAN-D4 against ωB97M-V": {"on_each_member's_sign": {"agree": 3, "disagree": 0}, "on_each_pair's_order": {"agree": 0, "disagree": 1, "too_close_to_tell": 2}, "mean_difference": 0.463, "mean_absolute_difference_as_percent_of_the_mean_size": 12.6, "mean_absolute_difference_in_changes_between_members_as_percent_of_their_mean_size": 277.8}, "B2GP-PLYP-D3(BJ) against ωB97M-V": {"on_each_member's_sign": {"agree": 3, "disagree": 0}, "on_each_pair's_order": {"agree": 2, "disagree": 0, "too_close_to_tell": 1}, "mean_difference": 0.1, "mean_absolute_difference_as_percent_of_the_mean_size": 2.7, "mean_absolute_difference_in_changes_between_members_as_percent_of_their_mean_size": 22.2}, "CCSD(T) against ωB97M-V": {"on_each_member's_sign": {"agree": 3, "disagree": 0}, "on_each_pair's_order": {"agree": 1, "disagree": 0, "too_close_to_tell": 2}, "mean_difference": -0.0767, "mean_absolute_difference_as_percent_of_the_mean_size": 2.1, "mean_absolute_difference_in_changes_between_members_as_percent_of_their_mean_size": 22.2}}}, {"quantity": "the threshold at 0 K of dissociative ionisation, in eV", "methods_and_checks": ["A threshold is the least energy that an electron has to bring for the parts at rest, with no barrier or resonance calculated, and a negative one means that the step gives out energy. Single points in PySCF, in a triple-zeta basis with diffuse functions (quadruple zeta for CCSD(T)), on ωB97X-D3(BJ) structures, with a shared spin–orbit shift and, unless the value is vertical, zero-point energy. A member may never have been made. Each ion has the lowest form that any start reached. Other isomers weren't searched for, and may lie lower. The check that follows covers only the members that are marked as within it. On 16 measured thresholds of dissociative ionisation (of halomethanes, three hydrides and three carbonyls), ωB97M-V is off by a mean of 0.25 eV (2.1%), which passes the limit of 3% that was set beforehand, as do its trends."], "members": [{"member": "e⁻ + HfF2(OH) → HfF2⁺ + OH + 2 e⁻", "ωB97M-V": 13.21, "PBE0-D3(BJ)": 13.12, "r²SCAN-D4": 13.19, "B2GP-PLYP-D3(BJ)": 13.25, "CCSD(T)": 13.27}, {"member": "e⁻ + Hf(OH)3 → Hf(OH)2⁺ + OH + 2 e⁻", "ωB97M-V": 12.0, "PBE0-D3(BJ)": 11.85, "r²SCAN-D4": 11.96, "B2GP-PLYP-D3(BJ)": 12.0, "CCSD(T)": 12.07}], "agreement": {"margin": 0.05, "all methods": {"on_each_member's_sign": {"agree": 2, "disagree": 0}, "on_each_pair's_order": {"agree": 1, "disagree": 0}}, "PBE0-D3(BJ) against ωB97M-V": {"on_each_member's_sign": {"agree": 2, "disagree": 0}, "on_each_pair's_order": {"agree": 1, "disagree": 0}, "mean_difference": -0.12, "mean_absolute_difference_as_percent_of_the_mean_size": 1.0, "mean_absolute_difference_in_changes_between_members_as_percent_of_their_mean_size": 5.0}, "r²SCAN-D4 against ωB97M-V": {"on_each_member's_sign": {"agree": 2, "disagree": 0}, "on_each_pair's_order": {"agree": 1, "disagree": 0}, "mean_difference": -0.03, "mean_absolute_difference_as_percent_of_the_mean_size": 0.2, "mean_absolute_difference_in_changes_between_members_as_percent_of_their_mean_size": 1.7}, "B2GP-PLYP-D3(BJ) against ωB97M-V": {"on_each_member's_sign": {"agree": 2, "disagree": 0}, "on_each_pair's_order": {"agree": 1, "disagree": 0}, "mean_difference": 0.02, "mean_absolute_difference_as_percent_of_the_mean_size": 0.2, "mean_absolute_difference_in_changes_between_members_as_percent_of_their_mean_size": 3.3}, "CCSD(T) against ωB97M-V": {"on_each_member's_sign": {"agree": 2, "disagree": 0}, "on_each_pair's_order": {"agree": 1, "disagree": 0}, "mean_difference": 0.065, "mean_absolute_difference_as_percent_of_the_mean_size": 0.5, "mean_absolute_difference_in_changes_between_members_as_percent_of_their_mean_size": 0.8}}}, {"quantity": "the threshold at 0 K of dissociative attachment, with the electron on what remains, in eV", "methods_and_checks": ["A threshold is the least energy that an electron has to bring for the parts at rest, with no barrier or resonance calculated, and a negative one means that the step gives out energy. Single points in PySCF, in a triple-zeta basis with diffuse functions (quadruple zeta for CCSD(T)), on ωB97X-D3(BJ) structures, with a shared spin–orbit shift and, unless the value is vertical, zero-point energy. A member may never have been made. Each ion has the lowest form that any start reached. Other isomers weren't searched for, and may lie lower. Thresholds of attachment aren't checked against measurements."], "members": [{"member": "e⁻ + HfF2(OH) → HfF2⁻ + OH", "ωB97M-V": 4.63, "PBE0-D3(BJ)": 4.68, "r²SCAN-D4": 4.85, "B2GP-PLYP-D3(BJ)": 4.74, "CCSD(T)": 4.64}, {"member": "e⁻ + Hf(OH)3 → Hf(OH)2⁻ + OH", "ωB97M-V": 5.23, "PBE0-D3(BJ)": 5.23, "r²SCAN-D4": 5.37, "B2GP-PLYP-D3(BJ)": 5.31, "CCSD(T)": 5.19}], "agreement": {"margin": 0.05, "all methods": {"on_each_member's_sign": {"agree": 2, "disagree": 0}, "on_each_pair's_order": {"agree": 1, "disagree": 0}}, "PBE0-D3(BJ) against ωB97M-V": {"on_each_member's_sign": {"agree": 2, "disagree": 0}, "on_each_pair's_order": {"agree": 1, "disagree": 0}, "mean_difference": 0.025, "mean_absolute_difference_as_percent_of_the_mean_size": 0.5, "mean_absolute_difference_in_changes_between_members_as_percent_of_their_mean_size": 8.3}, "r²SCAN-D4 against ωB97M-V": {"on_each_member's_sign": {"agree": 2, "disagree": 0}, "on_each_pair's_order": {"agree": 1, "disagree": 0}, "mean_difference": 0.18, "mean_absolute_difference_as_percent_of_the_mean_size": 3.7, "mean_absolute_difference_in_changes_between_members_as_percent_of_their_mean_size": 13.3}, "B2GP-PLYP-D3(BJ) against ωB97M-V": {"on_each_member's_sign": {"agree": 2, "disagree": 0}, "on_each_pair's_order": {"agree": 1, "disagree": 0}, "mean_difference": 0.095, "mean_absolute_difference_as_percent_of_the_mean_size": 1.9, "mean_absolute_difference_in_changes_between_members_as_percent_of_their_mean_size": 5.0}, "CCSD(T) against ωB97M-V": {"on_each_member's_sign": {"agree": 2, "disagree": 0}, "on_each_pair's_order": {"agree": 1, "disagree": 0}, "mean_difference": -0.015, "mean_absolute_difference_as_percent_of_the_mean_size": 0.5, "mean_absolute_difference_in_changes_between_members_as_percent_of_their_mean_size": 8.3}}}]}